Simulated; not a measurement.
{"formula": "K4(H2P2O7)2·H2O", "space_group": "C2/c", "property": "point defect", "of": {"defect": "interstitial O"}, "method": {"name": "r²SCAN supercell at one k-point, searched from several starting structures in PBEsol, corrected for its size, and set against HSE06's band edges", "program": "VASP 6.6.1, with our DFT code for the band edges and the permittivity, and pydefect 0.10.1 for the correction"}, "notes": ["Charges from +2 to −2 were calculated, in a supercell of 116 atoms whose images lie 9.7 Å apart. There, at one mean-value k-point, away from Γ, VASP relaxed 15 defect structures with PBEsol, and then, with r²SCAN, the best at each charge that the defect held. A relaxation stops, often at its first step in the second functional, once it is predicted to gain under 4 meV more in the first or 8 meV in the second, and that gain is counted. One that runs out of steps may have up to 50 meV left. The size correction (after Kumagai and Oba) uses a static permittivity of 5.0 to 5.6 by axis.", "Each charge's spin was chosen at a k-point that splits degenerate levels, and in PBEsol unless another came close there, so a higher one may be the true one. Only its likeliest places were calculated, so a lower one may have been missed. Only the nearest neighbours are listed, so longer bonds may be left out.", "The remaining notes are on the crystal's structure and ground state.", "The gap in r²SCAN is typically 20 to 30% too narrow, by our tests."], "caution": "Some of these results are doubtful; see the notes after them.", "values": {"stable_charges": null, "transition_levels": null, "formation_energy_with_fermi_level_at_valence_band_top_eV": null, "formation_energy_with_fermi_level_in_mid_gap_eV": null}, "structure": {"cell": {"a": 18.031, "b": 6.925, "c": 14.262, "beta": 121.07}, "sites": [["K", "8f", 0.0164, 0.2233, 0.3961], ["K", "8f", 0.2232, 0.4079, 0.3711], ["H", "8f", 0.0494, 0.4122, 0.7868], ["H", "8f", 0.0911, 0.2983, 0.65], ["H", "8f", 0.1461, 0.2398, 0.9665], ["P", "8f", 0.1409, 0.0937, 0.7846], ["P", "8f", 0.1697, 0.4456, 0.0939], ["O", "4e", 0, 0.5009, 0.25], ["O", "8f", 0.0828, 0.1565, 0.6608], ["O", "8f", 0.1112, 0.4856, 0.1377], ["O", "8f", 0.1142, 0.1009, 0.3003], ["O", "8f", 0.148, 0.2394, 0.0389], ["O", "8f", 0.1444, 0.2548, 0.8581], ["O", "8f", 0.1751, 0.4044, 0.5224], ["O", "8f", 0.2354, 0.0826, 0.7962]], "relaxed_in": "r²SCAN", "starting_structure": "a calculated one from the Materials Project"}, "ground_state": {"method": "r²SCAN", "program": "our DFT code", "energy_above_hull_meV_per_atom": 14, "magnetic_order": "none"}, "notes_on_the_results": {"notes": ["The band edges are HSE06's, by our DFT code, 7.1 eV apart. Aligned by the mean electrostatic potential, HSE06's valence-band top lies 0.83 eV below r²SCAN's, and its conduction-band bottom 0.28 eV above r²SCAN's, whose gap is 6.01 eV with the supercell's settings. Unless it is said below, a deep level stays put while those edges move, so its depth changes by that edge's shift.", "The defect's levels aren't settled, since at a charge of +2 and −2 a run didn't finish or didn't settle.", "The study goes on without counting those runs of the defect, so none of the numbers below is settled. That leaves no calculated state at a charge of +2, though one there may be stable. It may lie far lower, so any formation energy below may be far too high, and any charge beyond those that were calculated is a guess. As the Fermi level rises through the gap, the defect's charge goes from +1 to 0, then −1, then −2. (+1/0) lies 2.00 eV above the valence-band top and 5.12 eV below the conduction-band bottom. (0/−1) lies 2.53 eV above the valence-band top and 4.59 eV below the conduction-band bottom. (−1/−2) lies 2.85 eV above the valence-band top and 4.27 eV below the conduction-band bottom.", "At a charge of −2, it has 2 P at 1.59 to 1.64 Å, and 4 O atoms have moved 0.7 to 0.9 Å off their sites. At a charge of −1, with one unpaired electron and 75% of the atoms' spin on two O, it has 1 P at 1.50 Å, and one O atom has moved 1.0 Å away from it. At a charge of 0, it has 1 O at 1.54 Å and 1 P at 1.74 Å. At a charge of +1, with one unpaired electron and 68% of the atoms' spin on one O, it has 1 O at 1.35 Å.", "Formation energy, not settled: 1.59 eV with the Fermi level in mid-gap (1.34 eV at the valence-band top and −5.52 eV at the conduction-band bottom), under the conditions of growth that favour the defect most, with a chemical potential, counted from the element at 0 K, of −1.10 eV for O, in equilibrium with O₂ gas at 1000 K and 1 bar. Under the conditions that favour it least, it costs 0.94 eV more. Where the energy is below zero, the defect would form until it had moved the Fermi level. These energies put the crystal 14 meV per atom above its competing phases of other formulas, which is within the functional's error, so it is taken as level with them, which narrows the chemical potentials' range or fixes them.", "At a charge of −1 the defect can capture an electron from the conduction-band bottom, which frees 4.27 eV. Its luminescence isn't settled, since its levels aren't, so these numbers are only for information. The atoms then move, by 13.2 amu^½ Å in mass-weighted distance, and give 2.53 eV to phonons, so the emission peaks at 1.74 eV. Of that relaxation, 0.70 eV is the correction for the cell's size, mostly for the ions' polarisation beyond it. The motion and its forces are only those within the cell. By the forces that set off that motion, the phonons' mean energy is 80 meV, and so the Huang–Rhys factor is 32. That makes the band 1.06 eV wide at half its height in the cold, and 1.11 eV at 300 K. The two states' parabolas cross 0.30 eV up, which is the classical barrier to capture without light. Any error in HSE06's gap passes into these energies.", "At a charge of +2 and −2 at least one starting structure didn't settle, or rearranged the whole cell, and is left out."], "on_the_method": {"known_error": "This sort of defect wasn't checked systematically, but donors' levels deeper than 0.1 eV were 0.4 eV from measured ones on average, and anion vacancies' 0.6 eV; formation energies were 0.5 eV off for Schottky and Frenkel pairs, nearly all in halides, and a like calculation of neutral oxygen vacancies was 0.8 eV off."}}, "run_times": {"this_property": ["Our DFT code, r²SCAN single point (58 atoms, 24 k-points): 20 s on 16 vCPUs (Intel Xeon).", "Our DFT code, HSE06 single point with band energies (58 atoms, 12 k-points, bands at 1 k-point): 8.8 min on 32 vCPUs (Intel Xeon).", "Our DFT code, r²SCAN single point with band energies (58 atoms, 30 k-points, bands at 4 k-points): 28 s on 16 vCPUs (Intel Xeon).", "Our DFT code, r²SCAN DFPT Γ-point phonons, permittivity and Born charges with their ground state (58 atoms, 24 k-points, further k-points of its own for the field's response): 7.4 min on 16 vCPUs (Intel Xeon).", "pydefect, finite-size charge corrections, 9 runs: 2 to 3 s each on 4 vCPUs (Intel Xeon), summing to 23 s.", "Its runs, timed or not, include those on the perfect crystal, and any on an element, but not those behind its hull of competing phases."]}}